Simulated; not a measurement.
{"material": "Si₀.₅₃₁₂₅Ge₀.₄₆₈₇₅/Ge on Si₀.₂₅Ge₀.₇₅(001)", "family": "junctions of silicon, germanium and tin", "design": {"substrate": "Si0.25Ge0.75", "face": "001", "first": "Si0.53125Ge0.46875", "second": "Ge"}, "junction": "Si₀.₅₃₁₂₅Ge₀.₄₆₈₇₅/Ge on Si₀.₂₅Ge₀.₇₅(001)", "substrate": "Si0.25Ge0.75", "face": "001", "method": "VASP. Each layer is strained to the substrate's lattice and relaxed in r²SCAN+rVV10. Its band edges are HSE06's, plus the shift that spin–orbit coupling gives the valence edge in r²SCAN. A superlattice of the two, relaxed in r²SCAN, lines them up. An alloy's conduction edge is the centre of its lowest unfolded valley. Its valence edge comes from the centre of its cell's three top levels, split again by the standard three-band formula, with its parents' calculated splitting under this strain and the cell's own strength of spin–orbit coupling.", "check_against_measurements": {"summary": "Against 19 measured junctions on (001), the barrier for holes missed by 0.10 eV on average, which passed narrowly. Most were measured by only one laboratory each, 17 have pure silicon as one side, and only three differ in tin, by up to 10%. The four barriers for electrons all join silicon to alloys with at most 35% germanium, so those in germanium-rich or tin alloys are unchecked, as are junctions of germanium with its tin alloys, the (110) face and the gaps.", "properties": {"barrier for holes": {"bar": "met", "least_change_taken_as_resolved": "0.2 eV"}, "barrier for electrons": {"bar": "missed, with only four measured junctions against the six needed, though those were 0.05 eV off on average", "least_change_taken_as_resolved": "0.2 eV"}}}, "limits": "The atoms are at rest and the interfaces abrupt. Each layer is taken as coherent and uniform, whether or not it could be grown so. This method's gaps are mostly too small, by up to about 0.3 eV in cubic III–V compounds, 0.5 in cubic II–VI ones and 0.9 in ZnO, so it can close a narrow gap that is really open. Against the centre of the top levels in cells of 256 atoms, in r²SCAN without spin–orbit coupling, an alloy's valence edge was mostly within 0.04 eV, but up to 0.12 too low in alloys of very unlike anions, whose highest, partly localised level lay up to 0.18 above it. The small cell also mixes the valleys, so the conduction edge can lie 0.3 eV above the cell's lowest level, and is then uncertain by about 0.1.", "definition": "A barrier is the step in energy that a carrier meets in passing from the first layer into the second, as the mean of the superlattice's two interfaces. For electrons it is the second layer's conduction edge less the first's, and for holes the first layer's valence edge less the second's.", "barriers_eV": {"HSE06": {"electrons": 0.327, "holes": -0.36}, "HSE06 with spin–orbit coupling": {"electrons": 0.327, "holes": -0.43}}, "alignment_as_calculated": "of type II, with electrons in the first layer and holes in the second, whose edges lie 0.38 eV apart", "first_layer": {"material": "Si0.53125Ge0.46875", "cell": "one special quasirandom structure of 32 atoms", "unstrained_a_by_Vegards_law_A": 5.534, "mean_strain_in_plane_percent": 1.12, "strain_along_growth_axis_percent": -1.09, "mean_tensile_stress_in_plane_GPa": 2.0, "mean_bond_lengths_A": {"Ge–Ge": 2.448, "Si–Ge": 2.408, "Si–Si": 2.369}, "band_gap_eV": {"HSE06": 0.833, "HSE06 with spin–orbit coupling": 0.807}, "HSE06_valleys_above_conduction_edge_eV": {"Δ": [0.23, 0.24, 0.0], "X": [0.34, 0.35, 0.14], "L": [0.52, 0.55, 0.55, 0.53], "Γ": [1.52]}, "splitting_of_top_two_valence_bands_from_its_parents_under_this_strain_eV": 0.116, "small_cells_own_highest_level_above_the_valence_edge_eV": -0.002, "structure_before_relaxing": {"cell_A": [[7.914, 0.0, 0.0], [0.0, 7.914, 0.0], [0.0, 0.0, 10.953]], "symbols": ["Ge", "Si", "Si", "Ge", "Ge", "Si", "Ge", "Si", "Ge", "Si", "Si", "Si", "Si", "Si", "Ge", "Ge", "Si", "Ge", "Si", "Si", "Si", "Ge", "Ge", "Ge", "Si", "Ge", "Si", "Ge", "Si", "Ge", "Ge", "Si"], "positions_A": [[0.0, 0.0, 0.685], [1.978, 0.0, 2.054], [1.978, 1.978, 3.423], [0.0, 1.978, 4.792], [0.0, 0.0, 6.161], [1.978, 0.0, 7.53], [1.978, 1.978, 8.899], [0.0, 1.978, 10.268], [0.0, 3.957, 0.685], [1.978, 3.957, 2.054], [1.978, 5.935, 3.423], [0.0, 5.935, 4.792], [0.0, 3.957, 6.161], [1.978, 3.957, 7.53], [1.978, 5.935, 8.899], [0.0, 5.935, 10.268], [3.957, 0.0, 0.685], [5.935, 0.0, 2.054], [5.935, 1.978, 3.423], [3.957, 1.978, 4.792], [3.957, 0.0, 6.161], [5.935, 0.0, 7.53], [5.935, 1.978, 8.899], [3.957, 1.978, 10.268], [3.957, 3.957, 0.685], [5.935, 3.957, 2.054], [5.935, 5.935, 3.423], [3.957, 5.935, 4.792], [3.957, 3.957, 6.161], [5.935, 3.957, 7.53], [5.935, 5.935, 8.899], [3.957, 5.935, 10.268]]}, "structure_after_relaxing": {"cell_A": [[7.914, 0.0, 0.0], [0.0, 7.914, 0.0], [0.0, 0.0, 10.947]], "symbols": ["Ge", "Si", "Si", "Ge", "Ge", "Si", "Ge", "Si", "Ge", "Si", "Si", "Si", "Si", "Si", "Ge", "Ge", "Si", "Ge", "Si", "Si", "Si", "Ge", "Ge", "Ge", "Si", "Ge", "Si", "Ge", "Si", "Ge", "Ge", "Si"], "positions_A": [[0.031, 0.031, 0.706], [2.005, -0.001, 2.083], [2.02, 1.982, 3.4], [0.016, 2.005, 4.756], [0.031, -0.03, 6.135], [2.008, 0.001, 7.5], [1.959, 1.983, 8.86], [0.016, 1.979, 10.262], [0.031, 3.926, 0.706], [2.009, 3.957, 2.078], [1.963, 5.931, 3.4], [0.015, 5.909, 4.756], [0.03, 3.985, 6.134], [1.983, 3.957, 7.478], [2.022, 5.932, 8.859], [0.017, 5.936, 10.262], [3.927, -0.029, 0.707], [5.908, -0.001, 2.086], [5.897, 1.982, 3.453], [3.942, 1.979, 4.79], [3.927, 0.029, 6.137], [5.905, 0.001, 7.502], [5.953, 1.984, 8.92], [3.938, 1.982, 10.313], [3.926, 3.986, 0.706], [5.904, 3.957, 2.079], [5.952, 5.931, 3.453], [3.942, 5.935, 4.791], [3.927, 3.929, 6.137], [5.932, 3.957, 7.478], [5.894, 5.931, 8.919], [3.939, 5.932, 10.31]]}}, "second_layer": {"material": "Ge", "cell": "four atoms", "unstrained_a_by_Vegards_law_A": 5.65, "mean_strain_in_plane_percent": -0.96, "strain_along_growth_axis_percent": 0.76, "mean_tensile_stress_in_plane_GPa": -1.5, "mean_bond_lengths_A": {"Ge–Ge": 2.437}, "band_gap_eV": {"HSE06": 0.8, "HSE06 with spin–orbit coupling": 0.704}, "HSE06_valleys_above_conduction_edge_eV": {"L": [0.0, 0.0, 0.0, 0.0], "Δ": [0.13, 0.13, 0.3], "Γ": [0.17], "X": [0.34, 0.34, 0.48]}, "r2SCAN_splitting_of_top_two_valence_bands_eV": 0.078, "structure_before_relaxing": {"cell_A": [[3.957, 0.0, 0.0], [0.0, 3.957, 0.0], [0.0, 0.0, 5.701]], "symbols": ["Ge", "Ge", "Ge", "Ge"], "positions_A": [[0.0, 0.0, 0.713], [1.978, 0.0, 2.138], [1.978, 1.978, 3.563], [0.0, 1.978, 4.989]]}, "structure_after_relaxing": {"cell_A": [[3.957, 0.0, 0.0], [0.0, 3.957, 0.0], [0.0, 0.0, 5.693]], "symbols": ["Ge", "Ge", "Ge", "Ge"], "positions_A": [[0.0, -0.0, 0.712], [1.978, 0.0, 2.135], [1.978, 1.978, 3.558], [-0.0, 1.978, 4.981]]}}, "superlattice_before_relaxing": {"cell_A": [[7.914, 0.0, 0.0], [0.0, 7.914, 0.0], [0.0, 0.0, 33.499]], "symbols": ["Ge", "Si", "Si", "Ge", "Ge", "Si", "Ge", "Si", "Ge", "Si", "Si", "Si", "Si", "Si", "Ge", "Ge", "Si", "Ge", "Si", "Si", "Si", "Ge", "Ge", "Ge", "Si", "Ge", "Si", "Ge", "Si", "Ge", "Ge", "Si", "Ge", "Si", "Si", "Ge", "Ge", "Si", "Si", "Si", "Si", "Ge", "Si", "Si", "Si", "Ge", "Si", "Ge", "Ge", "Ge", "Ge", "Ge", "Ge", "Ge", "Ge", "Ge", "Ge", "Ge", "Ge", "Ge", "Ge", "Ge", "Ge", "Ge", "Ge", "Ge", "Ge", "Ge", "Ge", "Ge", "Ge", "Ge", "Ge", "Ge", "Ge", "Ge", "Ge", "Ge", "Ge", "Ge", "Ge", "Ge", "Ge", "Ge", "Ge", "Ge", "Ge", "Ge", "Ge", "Ge", "Ge", "Ge", "Ge", "Ge", "Ge", "Ge"], "positions_A": [[0.031, 0.031, 0.706], [2.005, 7.913, 2.083], [2.02, 1.982, 3.4], [0.016, 2.005, 4.756], [0.031, 7.884, 6.135], [2.008, 0.001, 7.5], [1.959, 1.983, 8.86], [0.016, 1.979, 10.262], [0.031, 3.926, 0.706], [2.009, 3.957, 2.078], [1.963, 5.931, 3.4], [0.015, 5.909, 4.756], [0.03, 3.985, 6.134], [1.983, 3.957, 7.478], [2.022, 5.932, 8.859], [0.017, 5.936, 10.262], [3.927, 7.885, 0.707], [5.908, 7.913, 2.086], [5.897, 1.982, 3.453], [3.942, 1.979, 4.79], [3.927, 0.029, 6.137], [5.905, 0.001, 7.502], [5.953, 1.984, 8.92], [3.938, 1.982, 10.313], [3.926, 3.986, 0.706], [5.904, 3.957, 2.079], [5.952, 5.931, 3.453], [3.942, 5.935, 4.791], [3.927, 3.929, 6.137], [5.932, 3.957, 7.478], [5.894, 5.931, 8.919], [3.939, 5.932, 10.31], [0.031, 0.031, 11.653], [2.005, 7.913, 13.031], [2.02, 1.982, 14.347], [0.016, 2.005, 15.703], [0.031, 3.926, 11.653], [2.009, 3.957, 13.025], [1.963, 5.931, 14.347], [0.015, 5.909, 15.704], [3.927, 7.885, 11.654], [5.908, 7.913, 13.033], [5.897, 1.982, 14.4], [3.942, 1.979, 15.738], [3.926, 3.986, 11.654], [5.904, 3.957, 13.026], [5.952, 5.931, 14.4], [3.942, 5.935, 15.738], [0.0, 0.0, 17.133], [1.978, 0.0, 18.556], [1.978, 1.978, 19.979], [0.0, 1.978, 21.402], [0.0, 0.0, 22.825], [1.978, 0.0, 24.249], [1.978, 1.978, 25.672], [0.0, 1.978, 27.095], [0.0, 0.0, 28.518], [1.978, 0.0, 29.941], [1.978, 1.978, 31.365], [0.0, 1.978, 32.788], [0.0, 3.957, 17.133], [1.978, 3.957, 18.556], [1.978, 5.935, 19.979], [0.0, 5.935, 21.402], [0.0, 3.957, 22.825], [1.978, 3.957, 24.249], [1.978, 5.935, 25.672], [0.0, 5.935, 27.095], [0.0, 3.957, 28.518], [1.978, 3.957, 29.941], [1.978, 5.935, 31.365], [0.0, 5.935, 32.788], [3.957, 0.0, 17.133], [5.935, 0.0, 18.556], [5.935, 1.978, 19.979], [3.957, 1.978, 21.402], [3.957, 0.0, 22.825], [5.935, 0.0, 24.249], [5.935, 1.978, 25.672], [3.957, 1.978, 27.095], [3.957, 0.0, 28.518], [5.935, 0.0, 29.941], [5.935, 1.978, 31.365], [3.957, 1.978, 32.788], [3.957, 3.957, 17.133], [5.935, 3.957, 18.556], [5.935, 5.935, 19.979], [3.957, 5.935, 21.402], [3.957, 3.957, 22.825], [5.935, 3.957, 24.249], [5.935, 5.935, 25.672], [3.957, 5.935, 27.095], [3.957, 3.957, 28.518], [5.935, 3.957, 29.941], [5.935, 5.935, 31.365], [3.957, 5.935, 32.788]]}, "superlattice_after_relaxing": {"cell_A": [[7.914, 0.0, 0.0], [0.0, 7.914, 0.0], [0.0, 0.0, 33.499]], "symbols": ["Ge", "Si", "Si", "Ge", "Ge", "Si", "Ge", "Si", "Ge", "Si", "Si", "Si", "Si", "Si", "Ge", "Ge", "Si", "Ge", "Si", "Si", "Si", "Ge", "Ge", "Ge", "Si", "Ge", "Si", "Ge", "Si", "Ge", "Ge", "Si", "Ge", "Si", "Si", "Ge", "Ge", "Si", "Si", "Si", "Si", "Ge", "Si", "Si", "Si", "Ge", "Si", "Ge", "Ge", "Ge", "Ge", "Ge", "Ge", "Ge", "Ge", "Ge", "Ge", "Ge", "Ge", "Ge", "Ge", "Ge", "Ge", "Ge", "Ge", "Ge", "Ge", "Ge", "Ge", "Ge", "Ge", "Ge", "Ge", "Ge", "Ge", "Ge", "Ge", "Ge", "Ge", "Ge", "Ge", "Ge", "Ge", "Ge", "Ge", "Ge", "Ge", "Ge", "Ge", "Ge", "Ge", "Ge", "Ge", "Ge", "Ge", "Ge"], "positions_A": [[0.024, 0.006, 0.708], [2.005, 7.913, 2.076], [2.016, 1.982, 3.392], [0.017, 2.006, 4.754], [0.031, 7.882, 6.13], [2.008, 0.001, 7.496], [1.959, 1.984, 8.856], [0.018, 1.98, 10.261], [0.025, 3.95, 0.706], [2.011, 3.956, 2.065], [1.969, 5.93, 3.392], [0.016, 5.909, 4.746], [0.031, 3.987, 6.128], [1.983, 3.957, 7.473], [2.022, 5.931, 8.855], [0.019, 5.936, 10.261], [3.932, 7.907, 0.709], [5.907, 7.913, 2.091], [5.9, 1.983, 3.453], [3.941, 1.98, 4.782], [3.926, 0.031, 6.133], [5.905, 0.001, 7.499], [5.954, 1.985, 8.919], [3.937, 1.985, 10.314], [3.932, 3.962, 0.696], [5.901, 3.956, 2.079], [5.945, 5.929, 3.453], [3.94, 5.935, 4.792], [3.927, 3.927, 6.133], [5.932, 3.958, 7.475], [5.893, 5.93, 8.918], [3.937, 5.93, 10.311], [0.035, 0.032, 11.652], [2.007, 7.914, 13.033], [2.021, 1.978, 14.357], [0.009, 1.978, 15.701], [0.035, 3.926, 11.654], [2.005, 3.958, 13.038], [1.958, 5.937, 14.358], [0.009, 5.937, 15.713], [3.924, 7.885, 11.652], [5.907, 7.913, 13.024], [5.898, 1.978, 14.393], [3.952, 1.978, 15.733], [3.924, 3.988, 11.663], [5.909, 3.958, 13.028], [5.959, 5.937, 14.394], [3.951, 5.936, 15.722], [0.006, -0.024, 17.111], [1.976, 0.0, 18.55], [1.971, 1.979, 19.974], [-0.001, 1.979, 21.403], [-0.0, -0.002, 22.823], [1.978, -0.0, 24.249], [1.976, 1.978, 25.676], [-0.002, 1.979, 27.105], [-0.004, 0.0, 28.533], [1.984, -0.001, 29.946], [1.991, 1.976, 31.37], [0.006, 1.977, 32.776], [0.007, 3.982, 17.11], [1.976, 3.957, 18.55], [1.983, 5.936, 19.974], [-0.001, 5.935, 21.393], [-0.0, 3.959, 22.823], [1.978, 3.957, 24.249], [1.977, 5.935, 25.676], [-0.002, 5.935, 27.105], [-0.004, 3.956, 28.535], [1.985, 3.956, 29.949], [1.985, 5.936, 31.371], [0.006, 5.935, 32.789], [3.953, 0.026, 17.126], [5.94, 0.0, 18.54], [5.944, 1.979, 19.967], [3.959, 1.979, 21.39], [3.958, 0.002, 22.822], [5.936, -0.0, 24.249], [5.937, 1.978, 25.674], [3.958, 1.978, 27.097], [3.959, -0.001, 28.52], [5.927, -0.001, 29.958], [5.919, 1.976, 31.387], [3.947, 1.975, 32.836], [3.953, 3.932, 17.125], [5.94, 3.957, 18.54], [5.933, 5.936, 19.967], [3.959, 5.936, 21.399], [3.958, 3.955, 22.822], [5.936, 3.957, 24.248], [5.936, 5.935, 25.674], [3.958, 5.935, 27.097], [3.959, 3.957, 28.521], [5.926, 3.957, 29.961], [5.925, 5.936, 31.388], [3.947, 5.938, 32.825]]}, "run_times": ["r²SCAN+rVV10 relaxation of a strained layer in VASP, 2 runs (4 to 32 atoms): 183 to 1,394 s each on 16 vCPUs (AMD EPYC, Intel Xeon).", "r²SCAN and HSE06 levels of a strained layer in VASP, 2 runs (4 to 32 atoms): 183 to 1,788 s each on 16 vCPUs (AMD EPYC, Intel Xeon).", "r²SCAN levels of a strained layer, without and with spin–orbit coupling, in VASP, 2 runs (4 to 32 atoms): 90 to 648 s each on 16 vCPUs (AMD EPYC).", "r²SCAN relaxation of the superlattice in VASP (96 atoms): 1,248 s on 60 vCPUs (AMD EPYC)."]}